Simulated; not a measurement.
{"formula": "InGaP2", "space_group": "P-4m2", "property": "point defect", "of": {"defect": "Cr on Ga's site"}, "method": {"name": "HSE06 supercell at one k-point, with the atoms relaxed from where r²SCAN left them after a search in PBEsol, and corrected for its size, with r²SCAN's changes of energy in a larger supercell of 96 atoms", "program": "VASP 6.6.1, with our DFT code for the band gap and the permittivities, and pydefect 0.10.1 for the correction", "known_error": "Twelve levels of V to Ni in five semiconductors, none an oxide or halide, lay 0.2 eV too near the valence band on average and up to 0.75; those tests had no larger supercell and no relaxation in the hybrid."}, "notes": ["Charges from +3 to −3 were calculated, in a supercell of 48 atoms whose images lie 10.6 Å apart. There, at one mean-value k-point, away from Γ, VASP relaxed 37 defect structures with PBEsol, and then, with r²SCAN, the best at each charge that the defect held. A relaxation stops, often at its first step in the second functional, once it is predicted to gain under 4 meV more in the first or 8 meV in the second, and that gain is counted. One that runs out of steps may have up to 50 meV left. The size correction (after Kumagai and Oba) uses a static permittivity of 12.2 to 12.3 by axis.", "Where Cr has a partly filled d or f shell, its levels are less sure, since its starting structures and spins are r²SCAN's, and a hybrid too can misplace such a shell.", "Only the nearest neighbours are listed, so longer bonds may be left out.", "The remaining notes are on the crystal's structure and ground state.", "The gap in r²SCAN is typically 20 to 30% too narrow, by our tests."], "caution": "Some of these results are doubtful; see the notes after them.", "structure": {"cell": {"a": 4.002, "c": 5.718}, "sites": [["In", "1a", 0, 0, 0], ["Ga", "1c", 0.5, 0.5, 0.5], ["P", "2g", 0, 0.5, 0.2714]], "relaxed_in": "r²SCAN", "starting_structure": "an ordered model of a disordered alloy, made by putting other elements into a structure from the Materials Project or the Crystallography Open Database and relaxing it with the learned potential PET-OMat"}, "values": {"host_band_gap_eV": 1.76, "stable_charges": [1, 0, -1], "transition_levels": [{"charges": "+1/0", "above_valence_band_eV": 0.07, "below_conduction_band_eV": 1.69}, {"charges": "0/-1", "above_valence_band_eV": 0.72, "below_conduction_band_eV": 1.04}], "capture_of_a_carrier": {"charge_before": 0, "captures": "electron", "zero_phonon_line_eV": 1.04, "relaxation_energy_eV": 0.22, "mean_phonon_energy_meV": 33, "huang_rhys_factor": 6.5, "classical_barrier_to_nonradiative_capture_eV": 0.79, "emission_peak_if_radiative_eV": 0.83, "emission_width_at_300_K_eV": 0.26}}, "ground_state": {"method": "r²SCAN", "program": "our DFT code", "energy_above_hull_meV_per_atom": 29, "magnetic_order": "none"}, "notes_on_the_results": {"notes": ["VASP then relaxed the perfect cell and seven of the defect's structures in HSE06, on the same lattice. The perfect cell's atoms moved by up to 0.01 Å, which gained 0.00 eV, and the defect's structures were given the same moves beforehand. The valence-band top is the perfect cell's highest level, moved by r²SCAN's step from its k-point to the true top. The gap of 1.76 eV is HSE06's by our DFT code on r²SCAN's structure, plus the 0.01 eV by which relaxing widened it at the cell's k-point.", "With r²SCAN, VASP also relaxed the states that are stable or nearly so in a larger supercell, of 96 atoms whose images lie 14.0 Å apart, and corrected them likewise. That changed their energies by +0.03 eV at +1, −0.03 eV at 0, −0.10 eV at −1 and −0.11 eV at −2. HSE06 wasn't run in that cell, and its energies at those charges are given the same changes.", "As the Fermi level rises through the gap, the defect's charge goes from +1 to 0, then −1. (+1/0) lies 0.07 eV above the valence-band top and 1.69 eV below the conduction-band bottom. (0/−1) lies 0.72 eV above the valence-band top and 1.04 eV below the conduction-band bottom.", "Counting from the valence-band top, the study from r²SCAN's energies, in HSE06's gap of 1.75 eV on r²SCAN's structure, has (+1/0) at 0.31 eV; (0/−1) at 0.96 eV.", "At a charge of +1, with two unpaired electrons and 80% of the atoms' spin on one Cr, it has 4 P at 2.35 Å, where Ga had 4 P at 2.39 Å. At a charge of 0, with three unpaired electrons and 87% of the atoms' spin on one Cr, it has 4 P at 2.39 Å, where Ga had 4 P at 2.39 Å. At a charge of −1, with four unpaired electrons and 92% of the atoms' spin on one Cr, it has 4 P at 2.44 Å, where Ga had 4 P at 2.39 Å.", "In HSE06 some of the charge is in a band at a charge of +2, so that state is left out.", "The defect's own relaxation in HSE06 gained 0.04 eV at +3, 0.02 eV at +1, 0.02 eV at 0, 0.02 eV at −1, 0.02 eV at −2 and 0.08 eV at −3.", "At a charge of 0 the defect can capture an electron from the conduction-band bottom, which frees 1.04 eV. The atoms then move, by 1.9 amu^½ Å in mass-weighted distance, and give 0.22 eV to phonons, so the emission peaks at 0.83 eV. Of that relaxation, 0.05 eV is the correction for the cell's size, mostly for the ions' polarisation beyond it. The motion and its forces are only those within the cell. By the forces that set off that motion, the phonons' mean energy is 33 meV, and so the Huang–Rhys factor is 6.5. That makes the band 0.20 eV wide at half its height in the cold, and 0.26 eV at 300 K. The two states' parabolas cross 0.79 eV up, which is the classical barrier to capture without light. Any error in HSE06's gap passes into these energies. Stiff modes rule the phonons' mean energy, so the Huang–Rhys factor is a lower bound. This isn't the light of a transition within Cr's own d or f shells, which wasn't calculated. In our one test, HSE06 put the emission of C in GaN 0.6 eV too low.", "The level (+1/0) lies so near the valence-band top that the charge +1 may not be stable.", "The remaining notes are on the crystal's structure and ground state.", "Another structure of this formula, one from Alexandria in space group I-42d, lies 17 meV per atom below the crystal."]}, "run_times": {"this_property": ["Our DFT code, r²SCAN single point (4 atoms, 96 k-points): 8 s on 4 vCPUs (Intel Xeon Platinum 8488C).", "Our DFT code, HSE06 single point with band energies (4 atoms, 245 k-points, bands at 1 k-point): 27 s on 16 vCPUs (AMD EPYC).", "Our DFT code, r²SCAN single point with band energies (4 atoms, 245 k-points, bands at 4 k-points): 6 s on 4 vCPUs (AMD EPYC).", "Our DFT code, r²SCAN DFPT Γ-point phonons, permittivity and Born charges with their ground state (4 atoms, 256 k-points, 864-point k-mesh for the density and further k-points of its own for the field's response): 58 s on 4 vCPUs (Intel Xeon 6975P-C).", "pydefect, finite-size charge corrections, 50 runs: 2 to 3 s each on 4 vCPUs (AMD EPYC), summing to 1.8 min.", "Its runs, timed or not, include those on the perfect crystal, and the semilocal search for the defect's structures."]}}